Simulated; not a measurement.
{"series": "exchange with a surface group, as the site's atoms change (reaction: SnCl₄(g) + H* → SnCl₃* + HCl(g); crystal: Ge; face: (001)-2×1; cover of the other sites: H)", "what_changes": "the site's atoms", "about": "These values are gathered from the members' own records, and the series may have further members that aren't given here. A pair of members is compared in the methods that have both. The methods disagree on it if two put it in opposite orders, each by more than any stated margin, and it's otherwise too close to tell if one is within that margin. Signs are counted likewise. A percentage is null where the mean size is within the margin. Agreement between methods doesn't show that they're right.", "quantities": [{"quantity": "the adsorption energy, in eV", "methods_and_checks": [{"for": ["at a surface Ge atom"], "about": "Plane-wave PAW DFT on slabs in the DFT code, with no zero-point terms. A learned potential proposed the structures, r²SCAN+rVV10 converged them, and any other method is a single point on those. This sort of step hasn't been checked against measurements. Where 17 of our saddles' energies from the gas were set against experiments, mostly for small molecules on silicon and metals, r²SCAN+rVV10 was off by 0.38 eV on average (70% of their mean size), and too low in 16. On the same structures the error was 0.30 eV (55%) in rev-vdW-DF2, 0.28 eV (51%) in RPBE. RPBE has no dispersion term, so can put a state that dispersion binds, as it does a large adsorbed molecule, far too high. The methods' agreement is therefore also counted without it."}, {"for": ["at a surface Sn atom next to Ge"], "about": "Plane-wave PAW DFT on slabs in the DFT code, with no zero-point terms. A learned potential proposed the structures, r²SCAN+rVV10 converged them, and any other method is a single point on those. This sort of step hasn't been checked against measurements. Where 17 of our saddles' energies from the gas were set against experiments, mostly for small molecules on silicon and metals, r²SCAN+rVV10 was off by 0.38 eV on average (70% of their mean size), and too low in 16. On the same structures the error was 0.30 eV (55%) in rev-vdW-DF2, 0.28 eV (51%) in RPBE. RPBE has no dispersion term, so can put a state that dispersion binds, as it does a large adsorbed molecule, far too high. The methods' agreement is therefore also counted without it. A value “on a cluster” is a hybrid's on the slab, corrected to the named method on a cluster that is cut from it, and so isn't independent of that hybrid's."}], "members": [{"member": "at a surface Ge atom", "r²SCAN+rVV10": -0.45, "HSE06-D3(BJ)": -0.64, "rev-vdW-DF2": -0.38, "RPBE": 0.47}, {"member": "at a surface Sn atom next to Ge", "r²SCAN+rVV10": -0.44, "HSE06-D3(BJ)": -0.62, "rev-vdW-DF2": -0.37, "RPBE": 0.46, "ωB97M-V on a cluster": -0.59}], "agreement": {"margin": 0.03, "all methods but RPBE and ωB97M-V on a cluster": {"on_each_member's_sign": {"agree": 2, "disagree": 0}, "on_each_pair's_order": {"agree": 0, "disagree": 0, "too_close_to_tell": 1}}, "all methods": {"on_each_member's_sign": {"agree": 0, "disagree": 2}, "on_each_pair's_order": {"agree": 0, "disagree": 0, "too_close_to_tell": 1}}, "HSE06-D3(BJ) against r²SCAN+rVV10": {"on_each_member's_sign": {"agree": 2, "disagree": 0}, "on_each_pair's_order": {"agree": 0, "disagree": 0, "too_close_to_tell": 1}, "mean_difference": -0.185, "mean_absolute_difference_as_percent_of_the_mean_size": 41.6, "mean_absolute_difference_in_changes_between_members_as_percent_of_their_mean_size": null}, "rev-vdW-DF2 against r²SCAN+rVV10": {"on_each_member's_sign": {"agree": 2, "disagree": 0}, "on_each_pair's_order": {"agree": 0, "disagree": 0, "too_close_to_tell": 1}, "mean_difference": 0.07, "mean_absolute_difference_as_percent_of_the_mean_size": 15.7, "mean_absolute_difference_in_changes_between_members_as_percent_of_their_mean_size": null}, "RPBE against r²SCAN+rVV10": {"on_each_member's_sign": {"agree": 0, "disagree": 2}, "on_each_pair's_order": {"agree": 0, "disagree": 0, "too_close_to_tell": 1}, "mean_difference": 0.91, "mean_absolute_difference_as_percent_of_the_mean_size": 204.5, "mean_absolute_difference_in_changes_between_members_as_percent_of_their_mean_size": null}}}, {"quantity": "the reaction energy, in eV", "methods_and_checks": [{"for": ["at a surface Ge atom"], "about": "Plane-wave PAW DFT on slabs in the DFT code, with no zero-point terms. A learned potential proposed the structures, r²SCAN+rVV10 converged them, and any other method is a single point on those. This sort of step hasn't been checked against measurements. Where 17 of our saddles' energies from the gas were set against experiments, mostly for small molecules on silicon and metals, r²SCAN+rVV10 was off by 0.38 eV on average (70% of their mean size), and too low in 16. On the same structures the error was 0.30 eV (55%) in rev-vdW-DF2, 0.28 eV (51%) in RPBE. RPBE has no dispersion term, so can put a state that dispersion binds, as it does a large adsorbed molecule, far too high. The methods' agreement is therefore also counted without it."}, {"for": ["at a surface Sn atom next to Ge"], "about": "Plane-wave PAW DFT on slabs in the DFT code, with no zero-point terms. A learned potential proposed the structures, r²SCAN+rVV10 converged them, and any other method is a single point on those. This sort of step hasn't been checked against measurements. Where 17 of our saddles' energies from the gas were set against experiments, mostly for small molecules on silicon and metals, r²SCAN+rVV10 was off by 0.38 eV on average (70% of their mean size), and too low in 16. On the same structures the error was 0.30 eV (55%) in rev-vdW-DF2, 0.28 eV (51%) in RPBE. RPBE has no dispersion term, so can put a state that dispersion binds, as it does a large adsorbed molecule, far too high. The methods' agreement is therefore also counted without it. A value “on a cluster” is a hybrid's on the slab, corrected to the named method on a cluster that is cut from it, and so isn't independent of that hybrid's."}], "members": [{"member": "at a surface Ge atom", "r²SCAN+rVV10": -0.56, "HSE06-D3(BJ)": -0.86, "rev-vdW-DF2": -0.65, "RPBE": -0.06, "ωB97M-V": -0.61}, {"member": "at a surface Sn atom next to Ge", "r²SCAN+rVV10": -0.67, "HSE06-D3(BJ)": -0.96, "rev-vdW-DF2": -0.76, "RPBE": -0.24, "ωB97M-V on a cluster": -0.8}], "agreement": {"margin": 0.03, "all methods but RPBE and ωB97M-V on a cluster": {"on_each_member's_sign": {"agree": 2, "disagree": 0}, "on_each_pair's_order": {"agree": 1, "disagree": 0}}, "all methods": {"on_each_member's_sign": {"agree": 2, "disagree": 0}, "on_each_pair's_order": {"agree": 1, "disagree": 0}}, "HSE06-D3(BJ) against r²SCAN+rVV10": {"on_each_member's_sign": {"agree": 2, "disagree": 0}, "on_each_pair's_order": {"agree": 1, "disagree": 0}, "mean_difference": -0.295, "mean_absolute_difference_as_percent_of_the_mean_size": 48.0, "mean_absolute_difference_in_changes_between_members_as_percent_of_their_mean_size": 9.1}, "rev-vdW-DF2 against r²SCAN+rVV10": {"on_each_member's_sign": {"agree": 2, "disagree": 0}, "on_each_pair's_order": {"agree": 1, "disagree": 0}, "mean_difference": -0.09, "mean_absolute_difference_as_percent_of_the_mean_size": 14.6, "mean_absolute_difference_in_changes_between_members_as_percent_of_their_mean_size": 0.0}, "RPBE against r²SCAN+rVV10": {"on_each_member's_sign": {"agree": 2, "disagree": 0}, "on_each_pair's_order": {"agree": 1, "disagree": 0}, "mean_difference": 0.465, "mean_absolute_difference_as_percent_of_the_mean_size": 75.6, "mean_absolute_difference_in_changes_between_members_as_percent_of_their_mean_size": 63.6}}}]}